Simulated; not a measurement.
{"formula": "Y2OS2", "space_group": "P2_1/c", "property": "surface energy and band edges", "of": {"face": "(0 0 1)", "termination": "S, with S at 0.31 Å and O at 0.80 Å beneath it as cut"}, "method": {"name": "r²SCAN on a slab, with HSE06 for the band edges that are marked so", "program": "dft", "known_error": "In our tests on ten faces, ionisation energies were on average 0.4 eV off in HSE06 and 0.8 in r²SCAN, and up to 1.1 and 1.7 too low (MgO), and seven faces' affinities 0.3 and 0.4 eV off on average, and up to 0.9 and 1.2; the surface energy is untested."}, "notes": ["The band edges are the crystal's own, and leave out the face's states in the gap.", "The cut breaks 14.0 Y–S (2.82 to 3.17 Å) and 3.5 Y–O (2.25 Å) bonds per nm², for the two new faces together.", "The slab is bare and stoichiometric. A learned potential (PET-OMat) chose its cut and starting positions, from which r²SCAN relaxed it, with its middle held. A reconstruction may have been missed.", "The remaining notes are on the crystal's structure and ground state.", "The gap in r²SCAN is typically 20 to 30% too narrow, by our tests."], "structure": {"cell": {"a": 8.282, "b": 6.89, "c": 6.866, "beta": 99.48}, "sites": [["Y", "4e", 0.0757, 0.1444, 0.3217], ["Y", "4e", 0.3612, 0.5541, 0.2497], ["O", "4e", 0.1166, 0.0872, 0.6494], ["S", "4e", 0.1801, 0.6335, 0.5758], ["S", "4e", 0.4241, 0.2234, 0.4694]], "relaxed_in": "r²SCAN", "starting_structure": "a measured one from the Crystallography Open Database", "slab": {"atoms": 60, "thickness_A": 20.3, "surface_cell": {"a": 6.89, "b": 8.28, "gamma": 90.0}}}, "values": {"surface_energy_J_per_m2": 0.87, "ionisation_energy_eV": 6.38, "electron_affinity_eV": 3.43, "ionisation_energy_hse06_eV": 6.78, "electron_affinity_hse06_eV": 3.2, "gap_at_face_eV": 2.85, "filled_surface_states_above_valence_top_eV": 0.11, "tensile_surface_stress_averaged_over_directions_N_per_m": 0.5, "outer_atoms_move_out_from_slab_middle_A": {"S": -0.02}}, "ground_state": {"method": "r²SCAN", "program": "dft", "energy_above_hull_meV_per_atom": 11, "magnetic_order": "none"}, "run_times": {"this_property": ["The learned potential PET-OMat, first guess at the structure, which DFT may not use (20 atoms): 14 s on 4 vCPUs (AMD EPYC).", "The learned potential PET-OMat, screening and relaxations of candidate slabs, 4 runs: from 61 s (at most 128 atoms, 1 face) to 7.7 min (at most 128 atoms, 15 faces) on 16 vCPUs, summing to 14 min.", "r²SCAN relaxation in a fixed cell, 6 runs (cell with vacuum): from 15 s (40 atoms, 9 k-points, 5 steps) to 62 s (120 atoms, 3 k-points, 7 steps) on 16 vCPUs, summing to 3.3 min.", "r²SCAN single point, 8 runs (cell with vacuum): from 11 s (40 atoms, 9 k-points) to 57 s (120 atoms, 6 k-points) on 16 vCPUs (AMD EPYC), summing to 3.1 min.", "r²SCAN single point, 4 runs: from 11 s (20 atoms, 3×3×3 k-mesh) to 30 s (40 atoms, 4 k-points, cell with vacuum) on 4 vCPUs (AMD EPYC), summing to 70 s.", "r²SCAN single point with band energies, 3 runs (cell with vacuum): from 36 s (60 atoms, 9 k-points, bands at 16 k-points) to 3.0 min (120 atoms, 6 k-points, bands at 14 k-points) on 16 vCPUs (AMD EPYC), summing to 4.4 min.", "r²SCAN single point with band energies, 2 runs (20 atoms, bands at 1 k-point): 10 s (3×3×3 k-mesh) and 15 s (24 k-points) on 4 vCPUs (AMD EPYC).", "HSE06 single point with band energies (20 atoms, 24 k-points, bands at 1 k-point): 29 s on 16 vCPUs (AMD EPYC).", "HSE06 single point (80 atoms, 2 k-points, cell with vacuum): 39 min on 32 vCPUs (AMD EPYC).", "HSE06 single point, 2 runs (40 atoms, 4 k-points, cell with vacuum): 8.3 to 11 min each on 16 vCPUs (AMD EPYC).", "Together these used 33 vCPU-hours.", "These runs were for 3 cuts of its faces together."]}}